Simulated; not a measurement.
{"film": "amorphous In–Zn oxide (In:Zn = 1:3)", "defect": "one added H", "method": "Plane-wave PAW DFT in VASP 6.6.1, with the potentials In_d, Ga_d_GW, Zn, O and H, at 450 eV, in a periodic amorphous cell of about 72 metal atoms, made self-consistent at the one k-point (¼, ¼, ¼). Each run begins with a rough one in PBEsol, which in a charged cell gives a BRMIX warning, as it starts from neutral atoms. Every run is a single point at a structure that r²SCAN relaxed in our DFT code, in a cell that a learned potential had quenched. A defect's structure is a minimum from a search about one site. It needn't be the lowest there, nor its charge the stable one. The cell has one defect for about 100 O, and a uniform background cancels any charge. Its O are matched to the perfect film's by the least movement, which also names any vacant site, and a distance from the defect is from the nearest of that site and its H. r²SCAN and LAK are meta-GGAs, and HSE06 is a screened hybrid. A quadrupole coupling, as NMR sees it, is C_Q = eQV_zz/h, where V_zz is the largest principal value in size of the electric field gradient at the nucleus, with the atoms at rest and no spin. η is that tensor's asymmetry, from 0 to 1, and near 1 the sign of C_Q means little. Q is 2.85783 for ²H, −25.58 for ¹⁷O, 772 for ¹¹⁵In, 107 for ⁷¹Ga and 122 for ⁶⁷Zn, in mb (Pyykkö, Mol. Phys. 116, 1328, 2018), the last good to 8%. The cores are frozen, so their polarisation is left out. The atoms described are any H, any hydroxyl's O, the nearest metal to any H on metal and, where electrons are trapped, the nearby metal or pair of metals whose spheres gain most s electrons in r²SCAN. Beside an H, those must also match the metals that hold the electrons in our DFT code. If that leaves no O or no metal, the most changed one is added, which is that within 4 Å whose 1s level the defect moves most, up or down. In, Ga and Zn count as bonded to O within 2.65, 2.35 and 2.5 Å, and to H within 2.45, 2.2 and 2.25, and H to O within 1.3.", "film's_making": "The film is modelled by 7 cubic, periodic and stoichiometric cells of 153 atoms, with no surface and no hydrogen of their own. A learned potential cooled each from a melt, at 30 K/ps from 1,900 to 700 K, at no pressure. Most compositions were cooled more slowly, but those like this one then tend to crystallise. 3 more of this film's cells were dropped for beginning to crystallise. r²SCAN relaxed the cells to zero pressure, though a cube keeps a shear stress of about 1 GPa, and aged them: it put a vacancy (neutral, and +2) or a proton at each O, or a hydride beside each metal atom, relaxed, undid that and relaxed again, and kept any form that was over 0.04 eV lower with no O–O or metal–metal bond. A wider search can still find lower ones. A sputtered or ALD film isn't made so, and its structure may differ.", "known_errors": "Against PySCF's r²SCAN with all electrons in 11 small molecules, the gradients at In, Ga and Zn were on average 10 to 12% too small with the usual potentials, and 2 to 4% with semicore ones, which free the next s and p shells. With either they were about 4% too small at O, and 3% too large at H. In four cells of amorphous InGaZnO₄, semicore potentials raised In's by 10%, Ga's by 9% and Zn's by 4%. No value here is corrected for that. In five defects' cells with the usual potentials, a cutoff of 600 eV or four k-points moved an element's in r²SCAN by under 1% on average. No larger cell was tried, and no second code has repeated a film.", "lab_check": "Against seven measured couplings of Zn, Ga and O in crystalline oxides and hydroxides, r²SCAN's median miss was 20%, which misses our bar of 15%, LAK's 20% and HSE06's 18%. r²SCAN's were 20 to 26% too small at three Ga, 43% at the one Zn, and up to 17% too large at three O. With semicore potentials, which we tried afterwards, its median miss was 18%. We found none at In or H, or in a film.", "series": "Quadrupole couplings: added H atoms in amorphous In–Zn oxide (In:Zn = 1:3)", "cell": {"name": "cell 1, site 94", "atoms_with_no_defect": "In18 Zn54 O81", "side_Å": 12.35, "film's_density_g/cm³": 6.03}, "charge": "−1", "hydrogen_is": "H on metal", "atoms_within_4_Å_of_the_defect_or_described_below,_by_their_numbers_in_this_cell,_xyz_in_Å": "H 153: 0.00 0.00 0.00; Zn 42: -1.28 0.47 -0.98; Zn 57: 1.57 -0.60 0.38; O 88: 0.92 -1.99 -1.24; O 115: 0.17 1.19 -2.27; Zn 70: 1.56 1.87 -1.00; O 93: 1.19 -0.45 2.31; O 90: 0.89 2.42 0.77; O 142: -2.73 -0.62 0.03; O 124: -2.07 2.16 -0.16; In 16: 1.11 -0.60 -2.77; O 107: 3.02 0.68 -0.46; Zn 21: -0.55 -0.88 2.97; Zn 28: 1.38 1.44 2.48; Zn 46: -2.82 1.02 1.21; Zn 23: -2.15 -2.32 0.70; O 113: -0.75 -2.64 2.09; Zn 62: -0.94 3.34 0.84; O 128: -2.12 0.24 2.87; O 80: 2.76 -2.17 0.74; O 132: -2.71 0.52 -2.44; In 8: 1.33 -3.04 1.98", "about_this_form": ["This form came from a search for H on metal, which usually isn't the lowest at this charge: in r²SCAN a hydroxyl beside a metal–metal bond is often lower.", "The film doesn't go back once this defect is undone, so its changes include a lasting rearrangement."], "nuclei": [{"nucleus": "²H of atom 153", "is": "an H on metal", "neighbours_(and_how_many_O_each_metal_has)": "Zn at 1.68 Å (4 O), Zn at 1.73 Å (4 O); nearest O at 2.52 and 2.57 Å", "C_Q_MHz": {"r²SCAN": 0.074, "LAK": 0.076, "HSE06": 0.078}, "η": {"r²SCAN": 0.09, "LAK": 0.09, "HSE06": 0.08}}, {"nucleus": "¹⁷O of atom 115", "is": "the most changed O within 4 Å", "neighbours_(and_how_many_O_each_metal_has)": "Zn at 1.99 Å (4 O), Zn at 1.99 Å (4 O), Zn at 2.08 Å (4 O), In at 2.08 Å (4 O)", "from_the_defect_Å": 2.57, "in_the_perfect_film": "Zn at 1.95 Å (4 O), Zn at 1.97 Å (4 O), In at 2.09 Å (4 O), Zn at 2.17 Å (5 O)", "moved_from_there_Å": 0.18, "in_the_perfect_film_in_r²SCAN": {"C_Q_MHz": -1.33, "η": 0.34}, "C_Q_MHz": {"r²SCAN": -1.78, "LAK": -1.69, "HSE06": -1.99}, "η": {"r²SCAN": 0.31, "LAK": 0.22, "HSE06": 0.26}}, {"nucleus": "⁶⁷Zn of atom 42", "is": "the nearest metal to an H on metal", "neighbours": "O at 2.04, 2.04, 2.07 and 2.08 Å; H at 1.68 Å; nearest metal Zn at 2.72 Å", "from_the_defect_Å": 1.68, "in_the_perfect_film": "O at 2.00, 2.02, 2.06, 2.07 and 2.17 Å; nearest metal Zn at 2.76 Å", "moved_from_there_Å": 0.17, "in_the_perfect_film_in_r²SCAN": {"C_Q_MHz": 16.8, "η": 0.7}, "C_Q_MHz": {"r²SCAN": 17.6, "LAK": 18.5, "HSE06": 18.5}, "η": {"r²SCAN": 0.52, "LAK": 0.53, "HSE06": 0.57}}], "other_atoms_within_4_Å": {"columns": "the atom (and its neighbours), its distance from the defect in Å, C_Q in MHz in the perfect film in r²SCAN, the same here in r²SCAN, LAK and HSE06, and η here in r²SCAN", "rows": ["Zn 57 (4 O and 1 H, was 4 O) 1.73 -10.4 18.2 18.6 19.0 0.50", "O 88 (InZn3, was InZn2) 2.52 2.37 -3.97 -3.84 -4.28 0.61", "Zn 70 (4 O) 2.63 18.0 16.2 16.6 16.4 0.71", "O 93 (InZn3) 2.64 4.00 3.36 3.15 3.52 0.42", "O 90 (Zn4) 2.69 -2.33 -2.14 -2.13 -2.16 0.98", "O 142 (InZn3) 2.80 2.78 2.67 2.57 2.81 0.27", "O 124 (Zn4) 3.00 2.10 2.35 2.16 2.47 0.66", "In 16 (4 O) 3.05 138 128 127 136 0.23", "O 107 (Zn4) 3.13 -2.33 2.66 2.56 2.70 0.94", "Zn 21 (4 O) 3.15 -11.6 -14.9 -15.0 -15.6 0.43", "Zn 28 (4 O) 3.19 -15.0 -15.2 -15.5 -15.8 0.80", "Zn 46 (4 O) 3.23 -20.3 21.0 21.4 21.4 0.74", "Zn 23 (4 O) 3.24 21.6 20.3 20.8 20.7 0.56", "O 113 (InZn3) 3.45 -2.39 -2.23 -2.07 -2.39 0.78", "Zn 62 (4 O) 3.57 17.3 13.4 13.5 13.8 0.96", "O 128 (InZn3) 3.58 -1.82 -1.78 -1.66 -1.94 0.73", "O 80 (InZn3) 3.59 -2.17 -3.05 -2.87 -3.25 0.25", "O 132 (InZn3) 3.68 2.88 2.73 2.57 2.84 0.56", "In 8 (6 O) 3.86 265 251 250 261 0.26"]}, "run_times": ["r²SCAN ground state, with core levels and field gradients, in VASP, 2 runs (153 to 154 atoms): 464 to 522 s each on 16 vCPUs (AMD EPYC, Intel Xeon).", "LAK ground state, with core levels and field gradients, in VASP (154 atoms): 592 s on 16 vCPUs (AMD EPYC).", "HSE06 ground state, with core levels and field gradients, in VASP (154 atoms): 2,583 s on 16 vCPUs (AMD EPYC)."]}